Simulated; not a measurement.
{"formula": "Mg2Ta2FeCoIr2", "space_group": "P-4m2", "property": "electric field gradients and quadrupole couplings", "method": {"name": "r²SCAN", "program": "dft", "known_error": "In our tests on 74 crystals, none a known magnet or with a U, 83 quadrupole couplings lay typically 10% from the measured ones, but small ones can be far off, and in four salts with nearly degenerate d orbitals Fe's Mössbauer splittings were mostly 1.6 to 3 times too large."}, "notes": ["Spin–orbit coupling is left out, which can move the gradients at and beside Ta and Ir. In our tests it moved some heavy elements' by next to nothing, and Bi's in Bi₂Se₃ by over half.", "The gradients are those of the magnetic state, whose order, uneven filling of the orbitals or slight distortion can give a site a gradient or an asymmetry that the structure's symmetry forbids. An NQR line leaves out the hyperfine field of that order, which would split it.", "The remaining notes are on the crystal's structure and ground state.", "r²SCAN puts the magnetic metals Cr, Fe and Co too low in energy beside many of their compounds, so one that has been made can seem unstable, most of all where that element is among its competing phases.", "r²SCAN can give a metal moments that are too large, or that the real one lacks, and can choose the wrong order."], "caution": "Some of these results are doubtful; see the notes after them.", "values": {"sites": null}, "structure": {"cell": {"a": 4.369, "c": 6.175}, "sites": [["Mg", "2g", 0, 0.5, 0.2521], ["Ta", "2g", 0, 0.5, 0.7529], ["Fe", "1a", 0, 0, 0], ["Co", "1c", 0.5, 0.5, 0.5], ["Ir", "1b", 0.5, 0.5, 0], ["Ir", "1d", 0, 0, 0.5]], "relaxed_in": "r²SCAN", "starting_structure": "a calculated one from the Open Quantum Materials Database"}, "ground_state": {"method": "r²SCAN", "program": "dft", "energy_above_hull_meV_per_atom": 63, "magnetic_order": "ferrimagnetic", "kind_of_order_is_decided_in_this_method": false}, "notes_on_the_results": {"notes": ["The gradients are for atoms at rest. Vzz is the tensor's principal value of largest size, in 10²¹ V/m², and η its asymmetry. C_Q is the size of eQVzz/h, for ¹⁹¹Ir, which has spin 3/2 and Q = +816 mb (Stone, IAEA, INDC(NDS)-0833, 2021). A site's number counts its element's sites in the structure's order. None is given as a value, since a gradient at Ir didn't settle.", "The gradient at Ir1 didn't settle, since its Vzz of about +0.36 changes by 0.17 on a coarser mesh of k-points.", "At Ir2, Vzz = −2.97 along c and η = 0, so ¹⁹¹Ir has C_Q = 58.7 MHz and its NQR line at 29.3 MHz. A coarser mesh of k-points changes it by 6%.", "By Löwdin's projections, Ir2's d orbitals hold 8.17 electrons, and dxy + dx²−y² − (dxz + dyz)/2 − dz² is +0.01, with z along the axis of Vzz. These counts move charge from anions to cations, so they compare only between sites with like neighbours, and to about 0.03 electron. A positive imbalance makes Vzz more positive, but uneven p orbitals, which aren't counted, often outweigh it.", "Vzz at other sites: Mg −0.19, Ta −2.17, Fe −2.03, Co −0.26.", "At another element's site that isn't called unsure, a coarser mesh of k-points may change the gradient by up to a quarter, or by 0.04 × 10²¹ V/m² where it is small."]}, "run_times": {"this_property": ["r²SCAN single point with electric field gradients, 2 runs (8 atoms, spin-polarised, 800 eV cutoff): 4.2 min (1,694 k-points) and 7.6 min (3,380 k-points) on 16 vCPUs (AMD EPYC).", "r²SCAN single point (8 atoms, 720 k-points, spin-polarised): 2.8 min on 4 vCPUs (AMD EPYC).", "Together these used 3.3 vCPU-hours."]}}